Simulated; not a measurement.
{"material": "amorphous SiO₂/largely crystalline HfO₂ with an oxide layer of 50% In and 50% U", "family": "dipole layers between amorphous silica and largely crystalline hafnia", "design": {"dopant": "U", "codopant": "In", "share": 50}, "added_cations_1e14_per_cm2": {"In": 3.63, "U": 3.63}, "method": "Learned potentials made this structure. NEP89 quenched the two films, and PET-MAD relaxed them, and then, with every mass set to 25 u, melted the middle of the stack at 5000 K, held it at 3200 K for 4.5 ps, cooled it to 1400 K in 9 ps and then to 100 K, and relaxed it. r²SCAN at 500 eV (PAW, Γ point, dipole correction) then relaxed it for up to 12 steps, towards 0.12 eV/Å. Atoms tagged 0 stayed where the potentials put them, and those tagged 2 moved as one body. The undoped stacks' and crystalline oxides' values were calculated beforehand in the DFT code, with the same PAW files. A threshold shift is the vacuum step of a blank, which is the same stack with a layer of HfO₂, less this stack's.", "check_against_measurements": "This method missed its check: for six elements, differences between mean shifts were 0.32 V off, where 0.25 was allowed and predicting no change gives 0.44. That supports a large change's direction, and not its size. The other quantities are unchecked. No measured shift was compared for In. No measured shift was compared for U.", "limits": "There is no silicon channel, gate metal or fixed charge, and the layer was put at the interface by hand. The potentials have no explicit long-range electrostatics. PET-MAD's energies favour large dipoles more than r²SCAN's do, so it probably exaggerates differences between layers. The slab's free faces can set its gap. The melt's height is fixed by an assumed volume for each oxide, which the added thickness mostly repeats.", "note": "This is one small glass. Its step scatters from glass to glass by 0.6 to 1.2 V, depending on the layer, so only the mean of many is a prediction. A state's shares are as the DFT code divides it among the atoms, and another division would give other shares.", "zero_of_the_shifts": "The blank only adds HfO₂ to HfO₂, which should shift nothing, yet its vacuum step lies 0.26 ± 0.05 V from that of the stack with no layer, for an unknown cause. So the zero of these shifts is unsure by about that much, and those from the blank were mostly more negative than the measured ones. This layer's mean shift is negative from the blank and positive from the stack with no layer, so the calculation doesn't show which way it moves a threshold.", "threshold_shift_of_all_cells_V": {"mean": -0.14, "standard_error": 0.062, "cells": 125, "mean_from_the_stack_with_no_layer": 0.115}, "r2SCAN": {"vacuum_step_hafnia_less_silica_eV": -1.575, "slab_gap_eV": 1.451, "highest_filled_state_shares": {"Si": 0.0, "O": 0.96, "Hf": 0.04, "U": 0.0, "In": 0.0}, "lowest_empty_state_shares": {"Si": 0.0, "O": 0.1, "Hf": 0.01, "U": 0.89, "In": 0.0}, "threshold_shift_V": 0.171, "largest_force_left_eV_per_angstrom": 0.396, "dopants": {"In": {"effective_coordination_number": 4.49, "oxygen_bond_angstrom": 2.109, "share_of_its_oxygens_on_Si": 0.27, "share_of_its_oxygens_on_Hf": 0.6}, "U": {"effective_coordination_number": 4.87, "oxygen_bond_angstrom": 2.053, "share_of_its_oxygens_on_Si": 0.11, "share_of_its_oxygens_on_Hf": 0.68}}, "Si_O_Si_bridges": 44, "oxygens_on_one_Si": 8, "O_O_bonds": 0}, "structure_from_the_learned_potentials": {"cell_angstrom": [10.5, 10.5, 30.0], "elements": "Si O Si O O Si Si O Si O O O O Si O Si O O O O Si O Si O O Si Si Si O O O O Si O O Si O O O Si O O O Si O Si O O O O O O O Si Si O O O O O O O Si Si Si O Si O O Si O O O Hf O O O Hf Hf O Hf O O O O O O O O O O Hf O O O Hf O O O Hf O O O O O Hf O O O Hf O Hf O Hf Hf O Hf O O O O O Hf Hf O Hf Hf O O O Hf O Hf Hf O O Hf O O O Hf O Hf Hf O O O U O In O U O O O U O O O O O O In O In U In O O O", "tags": "00001100011011111111101000011110101011010100110101001100111000000000110012211121221212212221111111212211222122122122121112221111221221122122211111111111111111111111111111", "positions_angstrom": [[4.75, 7.036, 8.726], [2.42, 5.132, 5.98], [0.911, 1.338, 6.245], [9.968, 1.146, 5.476], [8.263, 0.508, 12.011], [7.199, 5.544, 9.353], [4.015, 5.354, 6.358], [6.361, 6.863, 8.936], [9.177, 10.267, 5.909], [10.081, 7.521, 9.693], [5.584, 0.798, 11.909], [8.077, 5.046, 8.079], [2.152, 3.336, 13.114], [4.226, 0.601, 11.052], [6.176, 4.46, 9.997], [0.542, 7.936, 12.606], [2.488, 4.193, 10.566], [0.766, 7.739, 14.202], [4.528, 0.75, 9.464], [1.942, 8.895, 9.599], [1.554, 4.809, 9.419], [4.184, 5.686, 7.967], [2.954, 8.385, 10.778], [8.884, 2.545, 8.191], [4.571, 6.675, 5.57], [6.017, 2.934, 6.333], [1.333, 4.062, 6.574], [7.034, 1.379, 11.45], [2.021, 7.732, 11.916], [7.162, 3.144, 15.567], [3.69, 9.643, 11.43], [9.097, 10.41, 7.549], [5.831, 3.765, 16.247], [2.568, 8.235, 5.589], [3.058, 1.661, 11.383], [8.727, 3.839, 7.218], [10.334, 9.309, 12.064], [7.048, 1.249, 9.815], [7.56, 3.459, 6.129], [9.769, 6.21, 10.624], [10.188, 4.301, 6.581], [7.077, 2.936, 11.909], [1.618, 2.688, 5.739], [0.97, 7.788, 8.942], [1.803, 6.369, 9.017], [9.841, 0.316, 11.576], [4.386, 8.223, 7.666], [0.244, 1.418, 12.277], [6.209, 0.022, 7.585], [9.855, 0.597, 9.95], [0.701, 8.116, 7.407], [10.209, 9.089, 5.389], [0.044, 4.886, 10.043], [3.029, 3.236, 11.738], [6.171, 10.5, 5.955], [0.667, 1.459, 7.845], [8.213, 5.93, 10.536], [4.549, 3.693, 12.018], [4.081, 7.378, 10.167], [5.818, 1.536, 5.494], [7.659, 10.104, 5.379], [1.819, 3.884, 8.096], [4.148, 8.184, 6.043], [5.887, 1.155, 8.695], [1.2, 8.951, 6.103], [4.926, 4.071, 5.941], [9.696, 1.158, 8.435], [5.078, 9.391, 5.454], [10.176, 6.633, 12.126], [6.052, 4.181, 11.61], [1.77, 10.483, 6.115], [5.759, 2.565, 7.904], [1.746, 5.254, 16.239], [4.308, 2.567, 24.196], [0.308, 9.57, 22.608], [4.414, 1.47, 19.445], [2.204, 4.386, 21.0], [1.226, 7.778, 19.256], [6.974, 7.817, 23.094], [9.83, 4.198, 20.683], [4.311, 6.065, 24.195], [3.165, 0.817, 24.618], [7.136, 0.848, 20.97], [5.607, 7.815, 24.566], [9.197, 0.386, 16.628], [0.31, 6.069, 22.608], [5.559, 9.569, 22.61], [7.324, 4.422, 21.062], [0.356, 4.316, 24.563], [8.084, 2.567, 22.805], [8.087, 6.067, 22.803], [8.048, 6.319, 16.879], [2.905, 6.396, 18.802], [7.675, 7.84, 21.053], [7.804, 9.762, 18.864], [9.147, 6.086, 20.659], [7.192, 6.398, 15.174], [6.366, 7.612, 17.438], [8.415, 4.317, 24.616], [8.648, 2.707, 20.669], [5.556, 2.568, 22.609], [3.167, 7.818, 24.617], [10.143, 7.843, 20.641], [10.071, 2.518, 18.486], [0.305, 2.566, 22.605], [9.56, 2.566, 24.193], [3.164, 4.318, 24.621], [4.112, 0.361, 15.855], [5.606, 4.316, 24.565], [9.563, 9.566, 24.196], [3.004, 9.017, 18.901], [9.56, 6.066, 24.193], [0.358, 0.818, 24.565], [0.704, 0.995, 19.333], [1.723, 4.317, 23.092], [2.837, 9.568, 22.806], [0.227, 9.566, 16.543], [5.559, 6.066, 22.608], [1.236, 7.919, 17.112], [9.019, 8.144, 16.696], [0.208, 6.03, 19.085], [8.417, 0.819, 24.62], [4.31, 9.567, 24.195], [6.973, 0.817, 23.095], [1.947, 1.074, 20.881], [8.882, 9.39, 20.645], [2.149, 7.095, 15.49], [2.182, 2.73, 18.715], [2.834, 2.568, 22.807], [2.838, 6.066, 22.806], [3.222, 2.677, 20.55], [5.607, 0.819, 24.567], [1.723, 0.816, 23.091], [6.321, 4.889, 19.398], [9.259, 4.625, 16.933], [8.085, 9.567, 22.812], [1.725, 7.817, 23.092], [0.06, 9.586, 18.985], [8.416, 7.814, 24.62], [0.358, 7.818, 24.564], [6.973, 4.317, 23.092], [3.836, 7.909, 16.289], [6.299, 0.988, 19.186], [3.503, 5.964, 20.694], [4.592, 4.17, 20.16], [7.006, 1.232, 17.262], [7.99, 6.021, 19.008], [4.475, 7.989, 18.199], [7.319, 2.866, 19.087], [1.023, 1.632, 14.104], [9.625, 0.914, 20.6], [3.384, 1.35, 17.18], [10.004, 2.554, 15.308], [5.262, 6.665, 19.805], [6.884, 9.595, 15.144], [8.736, 2.528, 16.749], [6.332, 5.527, 12.398], [4.845, 2.84, 17.131], [1.529, 0.417, 17.506], [0.99, 10.277, 14.957], [2.246, 7.56, 21.004], [6.329, 4.894, 17.322], [5.521, 6.144, 14.1], [5.362, 9.947, 18.081], [2.902, 4.225, 14.801], [7.356, 9.604, 16.873], [0.79, 4.417, 17.987], [3.446, 6.241, 14.172], [4.953, 4.295, 15.025], [2.318, 2.434, 15.713]]}, "structure_after_r2SCAN": {"cell_angstrom": [10.5, 10.5, 30.0], "elements": "Si O Si O O Si Si O Si O O O O Si O Si O O O O Si O Si O O Si Si Si O O O O Si O O Si O O O Si O O O Si O Si O O O O O O O Si Si O O O O O O O Si Si Si O Si O O Si O O O Hf O O O Hf Hf O Hf O O O O O O O O O O Hf O O O Hf O O O Hf O O O O O Hf O O O Hf O Hf O Hf Hf O Hf O O O O O Hf Hf O Hf Hf O O O Hf O Hf Hf O O Hf O O O Hf O Hf Hf O O O U O In O U O O O U O O O O O O In O In U In O O O", "tags": "00001100011011111111101000011110101011010100110101001100111000000000110012211121221212212221111111212211222122122122121112221111221221122122211111111111111111111111111111", "positions_angstrom": [[4.75, 7.036, 8.726], [2.42, 5.132, 5.98], [0.911, 1.338, 6.245], [9.968, 1.146, 5.476], [8.257, 0.484, 12.007], [7.233, 5.565, 9.363], [4.015, 5.354, 6.358], [6.361, 6.863, 8.936], [9.177, 10.267, 5.909], [10.111, 7.528, 9.731], [5.592, 0.838, 11.931], [8.077, 5.046, 8.079], [2.283, 3.612, 13.051], [4.226, 0.66, 11.082], [6.239, 4.506, 10.084], [0.585, 8.023, 12.6], [2.682, 4.288, 10.482], [0.888, 7.93, 14.195], [4.525, 0.792, 9.497], [1.945, 8.921, 9.564], [1.608, 4.836, 9.408], [4.184, 5.686, 7.967], [2.956, 8.441, 10.747], [8.884, 2.545, 8.191], [4.571, 6.675, 5.57], [6.017, 2.934, 6.333], [1.333, 4.062, 6.574], [7.051, 1.392, 11.452], [2.017, 7.746, 11.853], [7.507, 3.794, 15.391], [3.633, 9.719, 11.448], [9.097, 10.41, 7.549], [6.179, 4.217, 16.238], [2.568, 8.235, 5.589], [3.118, 1.788, 11.478], [8.727, 3.839, 7.218], [10.403, 9.408, 12.072], [7.043, 1.261, 9.822], [7.56, 3.459, 6.129], [9.818, 6.236, 10.69], [10.188, 4.301, 6.581], [7.168, 2.934, 11.945], [1.618, 2.688, 5.739], [0.97, 7.788, 8.942], [1.824, 6.388, 8.984], [9.836, 0.375, 11.565], [4.386, 8.223, 7.666], [0.157, 1.562, 12.229], [6.209, 0.022, 7.585], [9.848, 0.604, 9.944], [0.701, 8.116, 7.407], [10.209, 9.089, 5.389], [0.152, 4.921, 10.164], [3.187, 3.396, 11.703], [6.171, 10.5, 5.955], [0.667, 1.459, 7.845], [8.267, 5.946, 10.534], [4.684, 3.784, 12.094], [4.098, 7.436, 10.164], [5.818, 1.536, 5.494], [7.659, 10.104, 5.379], [1.819, 3.884, 8.096], [4.148, 8.184, 6.043], [5.887, 1.155, 8.695], [1.2, 8.951, 6.103], [4.926, 4.071, 5.941], [9.696, 1.158, 8.435], [5.078, 9.391, 5.454], [10.174, 6.724, 12.192], [6.204, 4.24, 11.702], [1.77, 10.483, 6.115], [5.759, 2.565, 7.904], [1.988, 5.634, 16.238], [4.61, 3.455, 24.042], [0.61, 10.458, 22.454], [4.754, 2.197, 19.498], [2.522, 5.28, 20.827], [1.582, 8.622, 19.129], [7.276, 8.704, 22.939], [10.196, 4.964, 20.172], [4.613, 6.953, 24.041], [3.467, 1.705, 24.464], [7.498, 1.657, 20.82], [5.909, 8.703, 24.411], [9.586, 1.0, 15.982], [0.612, 6.957, 22.453], [5.86, 10.457, 22.455], [7.774, 5.386, 20.922], [0.657, 5.204, 24.408], [8.386, 3.454, 22.65], [8.388, 6.955, 22.648], [8.333, 6.972, 16.649], [3.234, 7.295, 18.675], [8.015, 8.691, 20.894], [8.265, 10.502, 18.719], [9.462, 6.921, 20.416], [7.365, 7.041, 15.012], [6.712, 8.431, 17.241], [8.716, 5.205, 24.461], [8.947, 3.538, 20.568], [5.858, 3.456, 22.455], [3.468, 8.706, 24.463], [10.485, 8.667, 20.512], [10.417, 3.182, 18.128], [0.607, 3.454, 22.451], [9.862, 3.454, 24.038], [3.466, 5.205, 24.466], [4.082, 0.093, 16.157], [5.908, 5.204, 24.411], [9.864, 10.454, 24.042], [3.407, 9.958, 18.656], [9.861, 6.954, 24.038], [0.66, 1.706, 24.41], [1.042, 1.787, 19.17], [2.025, 5.205, 22.938], [3.138, 10.456, 22.651], [0.645, 10.181, 16.333], [5.86, 6.954, 22.454], [1.739, 8.618, 16.932], [9.366, 8.801, 16.536], [0.502, 6.931, 18.865], [8.718, 1.707, 24.466], [4.612, 10.455, 24.04], [7.275, 1.705, 22.94], [2.235, 1.922, 20.766], [9.239, 10.216, 20.561], [2.387, 7.406, 15.415], [2.517, 3.416, 18.615], [3.135, 3.456, 22.653], [3.139, 6.954, 22.651], [3.532, 3.515, 20.41], [5.908, 1.706, 24.413], [2.025, 1.704, 22.936], [6.643, 5.709, 19.265], [9.521, 5.273, 16.67], [8.387, 10.455, 22.657], [2.027, 8.705, 22.937], [0.447, 10.374, 18.817], [8.718, 8.702, 24.465], [0.659, 8.706, 24.409], [7.274, 5.205, 22.937], [4.323, 7.874, 16.093], [6.644, 1.894, 19.066], [3.87, 6.849, 20.562], [4.918, 5.034, 20.069], [7.879, 2.122, 17.318], [8.297, 6.836, 18.775], [4.76, 8.776, 17.836], [7.504, 3.726, 19.167], [1.354, 1.866, 13.79], [9.96, 1.782, 20.402], [3.804, 1.635, 17.18], [10.787, 3.266, 15.065], [5.569, 7.528, 19.528], [7.042, 10.494, 15.186], [9.289, 3.156, 16.272], [6.527, 5.518, 12.576], [5.506, 2.981, 17.092], [1.755, 1.194, 17.261], [1.535, 10.596, 14.715], [2.608, 8.467, 20.85], [6.598, 5.46, 17.233], [5.657, 6.489, 14.089], [5.807, 10.822, 17.934], [3.076, 4.544, 14.736], [7.803, 10.357, 16.795], [0.976, 5.089, 18.103], [3.544, 6.506, 13.974], [5.087, 4.753, 15.201], [3.17, 2.61, 15.544]]}, "run_times": ["melt and quench of 2 cells with the learned potential PET-MAD, 64 runs (170 atoms): 2,720 to 5,560 s each on 4 vCPUs (AMD EPYC, Intel Xeon).", "r²SCAN relaxation, 128 runs (170 atoms): 458 to 3,159 s each on 16 vCPUs (AMD EPYC, Intel Xeon).", "HSE06 single point, 4 runs (170 atoms): 828 to 1,350 s each on 16 vCPUs (AMD EPYC, Intel Xeon)."]}